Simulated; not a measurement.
{"formula": "Fe4Al3B2", "space_group": "P4/mmm", "property": "pair of antisites", "of": {"defect": "Al and Fe on each other's sites", "charge": 0}, "method": {"name": "r²SCAN supercell, relaxed in a fixed cell", "program": "dft", "known_error": "It wasn't checked against measurement; in our tests larger cells changed it by up to 0.52 eV, and may change it by more where the two atoms aren't neighbours or leave their sites."}, "notes": ["Two nearby atoms of unlike elements, from among Al, B and Fe, were exchanged in an antiferromagnetic supercell of 72 atoms that repeats every 9.8 Å, and all atoms were relaxed in the fixed cell.", "An element's sites are numbered in the order in which the structure lists them.", "The remaining notes are on the crystal's structure and ground state.", "r²SCAN puts the magnetic metals Cr, Fe and Co too low in energy beside many of their compounds, so one that has been made can seem unstable, most of all where that element is among its competing phases.", "r²SCAN can give a metal moments that are too large, or that the real one lacks, and can choose the wrong order."], "caution": "Some of these results are doubtful; see the notes after them.", "structure": {"cell": {"a": 8.059, "c": 2.789}, "sites": [["Fe", "4j", 0.3222, 0.3222, 0], ["Fe", "4l", 0.2608, 0, 0], ["Al", "1b", 0, 0, 0.5], ["Al", "1d", 0.5, 0.5, 0.5], ["Al", "4o", 0.1588, 0.5, 0.5], ["B", "4k", 0.1976, 0.1976, 0.5]], "relaxed_in": "r²SCAN", "starting_structure": "a guess, made by putting other elements into another crystal's structure, and relaxing or resizing it with learned potentials"}, "values": {"energy_to_exchange_two_nearby_atoms_eV": 1.42}, "ground_state": {"method": "r²SCAN", "program": "dft", "energy_above_hull_meV_per_atom": 43, "magnetic_order": "antiferromagnetic"}, "notes_on_the_results": {"notes": ["Those differ slightly, which adds to the error of any difference between the runs, and can by itself fail a check.", "The cheapest pair is Al1–Fe2 (2.52 Å), whose exchange takes 1.42 eV.", "The mean distance to the atoms that were nearest to each site goes from 2.43 to 2.42 Å with Fe on Al1's site (1 Al, 7 Fe and 4 B, which end at 2.22 to 2.57 Å) and from 2.18 to 2.28 Å with Al on Fe2's site (4 B).", "The exchanged atoms' moments: Fe +2.6 μB, against +1.5 on its own site. Each is counted in a sphere whose size follows the atom's shortest bond, so part of a change can come from that. It has a net moment of 4.47 μB.", "A learned potential (PET-OMat) gave DFT its first guesses, and found no other low minimum by pushing the atoms around this pair, leaving aside any in which it goes back. Also relaxed: Al3–Fe2 (2.70 Å), 0.19 eV higher; Al2–Fe2 (4.68 Å), 0.36 eV higher; Al3–Fe1 (2.39 Å), 0.63 eV higher. That comparison is only on the relaxation's coarser k-points. Further pairs were relaxed only with that potential, which puts Al2–Fe1 (2.46 Å), Al1–Fe1 (3.93 Å), B–Fe1 (1.99 Å) and 4 more higher, though it can misrank them."]}, "run_times": {"this_property": ["The learned potential PET-OMat, relaxations of a supercell with an antisite pair (72 atoms, 11 defect positions): 41 s on 16 vCPUs (AMD EPYC).", "r²SCAN relaxation in a fixed cell, with its SCF unconverged (72 atoms, 3×3×3 k-mesh, spin-polarised): 16 min on 16 vCPUs (AMD EPYC).", "r²SCAN relaxation in a fixed cell (72 atoms, 3×3×3 k-mesh, spin-polarised, 5 steps): 33 min on 32 vCPUs (AMD EPYC).", "r²SCAN single point, 7 runs (spin-polarised): from 13 s (36 atoms, 54 k-points) to 6.5 min (72 atoms, 192 k-points) on 16 vCPUs (AMD EPYC), summing to 18 min.", "r²SCAN relaxation in a fixed cell, 5 runs (72 atoms, 3×3×3 k-mesh, spin-polarised): from 89 s (4 steps) to 3.7 min (5 steps) on 16 vCPUs (AMD EPYC), summing to 13 min.", "Together these used 30 vCPU-hours.", "Its runs, timed or not, include those on the perfect crystal."]}}